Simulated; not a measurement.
{"material": "amorphous Hf₇₉Si₂₁ oxynitride with 7% N", "nominal_atomic_percent": {"Hf": 26.94, "N": 4.61, "O": 61.29, "Si": 7.16}, "how_its_cells_were_made": "The learned potential PET-MAD-S 1.6 cooled 6 melts of about 98 atoms (starting temperature 4100 to 4400 K) at 90 to 97 K/ps, with its pressure corrected to DFT's, to 45% of their starting temperature, and then to 300 K in a few ps. VASP, in r²SCAN+rVV10 without spin, then relaxed each glass's atoms and volume at 0 K. Springs kept the hot anions from pairing. So fast a quench leaves more disorder than a real glass has, and the composition may really crystallise or unmix.", "cell": "Number 3 of 6. One cell's values scatter about the glass's.", "atoms_in_the_cell": {"Hf": 28, "N": 6, "O": 61, "Si": 7}, "structure": {"method": "A learned potential's quench, last relaxed in r²SCAN+rVV10 by our DFT code.", "cubic_cell_side_angstrom": 10.751, "positions_angstrom": {"Hf": [[3.82, 5.46, 9.11], [8.82, 6.75, 3.61], [5.67, 0.52, 4.14], [0.42, 7.82, 1.78], [1.81, 5.82, 6.38], [0.19, 4.07, 3.84], [9.31, 5.94, 6.87], [10.75, 0.81, 1.0], [3.44, 8.23, 4.18], [3.72, 7.59, 0.79], [5.85, 10.71, 0.36], [5.76, 5.56, 1.78], [0.58, 6.96, 9.18], [0.6, 8.84, 5.46], [8.59, 1.77, 9.13], [2.81, 0.09, 7.03], [1.16, 3.38, 8.54], [4.12, 2.08, 9.23], [6.25, 6.17, 5.53], [8.04, 2.06, 2.33], [8.35, 7.35, 10.38], [10.74, 4.63, 0.81], [5.94, 0.19, 7.44], [8.36, 9.69, 1.97], [6.4, 3.56, 7.44], [3.73, 3.14, 5.61], [2.77, 2.64, 1.29], [8.76, 1.09, 5.82]], "N": [[2.35, 4.5, 4.66], [7.2, 5.76, 0.33], [7.49, 1.85, 7.16], [2.35, 8.61, 2.32], [6.66, 0.38, 2.16], [8.09, 7.36, 5.72]], "O": [[10.41, 8.1, 3.78], [3.58, 6.38, 2.94], [5.49, 7.49, 1.73], [10.29, 6.61, 0.26], [1.78, 7.5, 0.04], [2.85, 4.24, 7.4], [5.18, 6.31, 7.54], [2.61, 9.25, 5.77], [4.1, 3.93, 2.41], [4.68, 2.13, 4.18], [9.43, 9.79, 5.65], [4.37, 1.58, 0.45], [0.32, 4.69, 7.06], [4.06, 10.23, 3.29], [8.72, 7.65, 1.77], [10.5, 5.81, 2.58], [9.69, 3.36, 2.49], [1.73, 4.49, 2.08], [7.09, 10.32, 5.69], [10.16, 2.57, 8.32], [4.13, 0.04, 8.55], [5.08, 3.93, 8.96], [4.11, 9.7, 0.71], [5.11, 7.64, 4.97], [9.45, 0.59, 2.66], [10.14, 8.65, 9.24], [2.29, 1.7, 8.34], [4.51, 7.57, 9.58], [0.21, 7.29, 6.86], [6.93, 5.77, 3.59], [10.44, 2.19, 5.12], [5.77, 9.0, 7.59], [9.19, 3.84, 10.72], [10.38, 9.52, 1.21], [2.9, 3.45, 10.13], [0.81, 2.64, 0.53], [6.37, 0.96, 9.42], [7.38, 9.31, 0.2], [0.86, 10.58, 4.38], [2.23, 1.62, 5.71], [4.13, 5.63, 0.36], [0.85, 10.04, 7.44], [1.86, 7.17, 4.86], [7.6, 4.96, 6.71], [2.37, 6.64, 8.15], [7.75, 8.86, 3.72], [4.62, 0.08, 5.89], [6.88, 3.4, 1.23], [7.56, 1.75, 4.31], [9.08, 0.05, 8.04], [4.8, 2.18, 7.2], [5.3, 4.37, 5.74], [9.72, 5.28, 4.88], [7.15, 7.41, 8.86], [0.99, 4.97, 9.78], [9.4, 6.19, 8.82], [1.42, 2.27, 3.26], [2.14, 0.57, 1.52], [7.42, 3.5, 9.24], [0.18, 0.34, 9.83], [8.76, 1.26, 0.39]], "Si": [[8.04, 9.0, 5.31], [2.97, 4.9, 3.11], [3.08, 10.08, 1.97], [10.46, 10.12, 8.63], [7.62, 4.19, 10.72], [5.65, 7.65, 8.41], [1.06, 1.38, 4.56]]}}, "density": {"method": "The volume that VASP's r²SCAN+rVV10 gave after the learned potential's quench.", "known_error": "It was 4% from the measured density (root mean square) in 45 oxide glasses and dense films.", "g_per_cm3": 8.36}, "thermal_conductivity": {"method": "Calculated by the harmonic theory of Allen and Feldman, in r²SCAN+rVV10 without spin, by our plane-wave PAW DFT code. That relaxed the cell's atoms again at its volume, to 0.003 eV/Å, and found its force constants by perturbation theory, at 500 eV and Γ. They were interpolated to 4×4×4 wavevectors, with the long-ranged forces of the Born charges. A mode's diffusivity sums its couplings to the others by the heat flux, and we gave that sum's delta function a Gaussian's standard deviation of 1.2 meV, which is four spacings of the lower half of the modes. The modes have Bose–Einstein statistics, and the structure is frozen at every temperature. Anharmonicity, the long free paths of sound waves, any electrons' heat and a film's interfaces are left out.", "known_error": "It usually reads low, and it failed its check on films. For about 55 bulk oxide glasses at room temperature, it gave a median 0.8 of the measured value, and 0.65 to 1.1 for eight in ten. About a quarter of those were measured as diffusivities, which we multiplied by our own heat capacities. For 19 oxide and nitride films the median was 0.8 too, but that range was 0.5 to 1.6, and it predicted the changes between one laboratory's films no better than assuming none. In–Zn and In–Ga–Zn oxides read 0.45 to 0.75, and no oxide of Hf or Zr could be checked. Other temperatures are nearly unchecked, and the cold values can be much lower still, as Si₃N₄'s was at 100 K.", "at_300_k_w_per_m_k": 0.776, "along_x_y_and_z_at_300_k_w_per_m_k": [0.78, 0.779, 0.768], "by_temperature_w_per_m_k": {"100 K": 0.381, "150 K": 0.525, "200 K": 0.636, "250 K": 0.717, "300 K": 0.776, "400 K": 0.851, "500 K": 0.893, "600 K": 0.919}}, "dielectric_response": {"method": "Perturbation theory in r²SCAN+rVV10 by our DFT code, on a shifted 2×2×2 mesh, with the ions' part from the harmonic modes at Γ. One soft mode can dominate that part in a cell.", "known_error": "These weren't themselves checked against measurements. In 356 oxide cells both constants were a median 2% above those of a method in VASP, whose static constant erred by about 25% against measured oxides. That one was 1.6 to 1.8 times too high for five of nine films with much La or Zr, and only 0.4 to 0.6 of the four highest measured constants, those of Nb₂O₅, SrTa₂O₆, LaLuO₃ and a bismuth borate.", "electronic_dielectric_constant": 4.25, "static_dielectric_constant": 19.3, "mean_born_charges_e": {"Hf": 4.93, "N": -2.88, "O": -2.38, "Si": 3.49}}, "run_times": ["r²SCAN+rVV10 relaxation, perturbation theory with a field and Allen–Feldman sums in our DFT code (102 atoms): 817 s on 16 vCPUs (AMD EPYC)."]}